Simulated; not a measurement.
{"series": "Reduction of Sb(V) with 4 × fluoride, at a net charge of q, to Sb(III), with a proton for each electron", "what_changes": "the net charge q, by protons", "about": "These values are gathered from the members' own records, and the series may have further members that aren't given here. A pair of members is compared in the methods that have both. The methods disagree on it if two put it in opposite orders, each by more than any stated margin, and it's otherwise too close to tell if one is within that margin. Signs are counted likewise. A percentage is null where the mean size is within the margin. Agreement between methods doesn't show that they're right.", "quantities": [{"quantity": "standard potential against the hydrogen electrode, in V, with 12 outer waters", "methods_and_checks": ["Single points in def2-TZVPD and SMD water, with any CCSD(T) in a local approximation (DLPNO) and near its basis limit, on B3LYP-D4's structures and vibrations of the lowest forms that a learned potential proposed, at 25 °C. Any CCSD(T) has ωB97M-V's outer waters. All methods share their arrangements, which scatter by about 6 kJ/mol a solute, so small differences between members may be chance. Against 76 potentials that were measured, or follow from measured constants, ωB97M-V's values with 12 outer waters were 0.20 V off on average (34% of their mean size), with a mean error of +0.12. The other methods' average misses were: PBE0-D3(BJ) 0.19, r²SCAN-D4 0.31, CCSD(T) 0.08 (on 12). Between like-charged cases that differ only in the ion or the ligand, the 104 changes were off by 35% of their measured mean size, and 96% of the 83 of 0.2 V or more had the right sign. Within one oxidation state, the 46 changes were off by 14% of their measured mean size, and 100% of the 35 of 0.2 V or more had the right sign. The check of ωB97M-V, whose marks were 0.3 V, 50% and 85%, was passed."], "members": [{"member": "q = −1", "note": "[SbF₄(OH)₂]⁻ + 2 H⁺ + 2 e⁻ ⇌ [SbF₄(H₂O)]⁻ + H₂O.", "ωB97M-V": 0.6, "PBE0-D3(BJ)": 0.62, "r²SCAN-D4": 0.53, "CCSD(T)": 0.49}, {"member": "q = −2", "note": "[SbOF₄(OH)]²⁻ + 2 H⁺ + 2 e⁻ ⇌ [SbF₄(OH)]²⁻ + H₂O.", "ωB97M-V": 0.63, "PBE0-D3(BJ)": 0.67, "r²SCAN-D4": 0.52, "CCSD(T)": 0.5}], "agreement": {"margin": 0.05, "all methods": {"on_each_member's_sign": {"agree": 2, "disagree": 0}, "on_each_pair's_order": {"agree": 0, "disagree": 0, "too_close_to_tell": 1}}, "PBE0-D3(BJ) against ωB97M-V": {"on_each_member's_sign": {"agree": 2, "disagree": 0}, "on_each_pair's_order": {"agree": 0, "disagree": 0, "too_close_to_tell": 1}, "mean_difference": 0.03, "mean_absolute_difference_as_percent_of_the_mean_size": 4.9, "mean_absolute_difference_in_changes_between_members_as_percent_of_their_mean_size": null}, "r²SCAN-D4 against ωB97M-V": {"on_each_member's_sign": {"agree": 2, "disagree": 0}, "on_each_pair's_order": {"agree": 0, "disagree": 0, "too_close_to_tell": 1}, "mean_difference": -0.09, "mean_absolute_difference_as_percent_of_the_mean_size": 14.6, "mean_absolute_difference_in_changes_between_members_as_percent_of_their_mean_size": null}, "CCSD(T) against ωB97M-V": {"on_each_member's_sign": {"agree": 2, "disagree": 0}, "on_each_pair's_order": {"agree": 0, "disagree": 0, "too_close_to_tell": 1}, "mean_difference": -0.12, "mean_absolute_difference_as_percent_of_the_mean_size": 19.5, "mean_absolute_difference_in_changes_between_members_as_percent_of_their_mean_size": null}}}, {"quantity": "standard potential against the hydrogen electrode, in V, with no outer waters", "methods_and_checks": ["Single points in def2-TZVPD and SMD water, with any CCSD(T) in a local approximation (DLPNO) and near its basis limit, on B3LYP-D4's structures and vibrations of the lowest forms that a learned potential proposed, at 25 °C. Each species' form was chosen by ωB97M-V, allowing for outer waters, and so needn't be its lowest without them, or in another method. Against 76 potentials that were measured, or follow from measured constants, ωB97M-V's values with no outer waters were 0.47 V off on average (83% of their mean size), with a mean error of +0.43. The other methods' average misses were: PBE0-D3(BJ) 0.36, r²SCAN-D4 0.27, LC-ωPBE-D3(BJ) 0.44, CCSD(T) 0.29 (on 12). Between like-charged cases that differ only in the ion or the ligand, the 104 changes were off by 29% of their measured mean size, and 99% of the 83 of 0.2 V or more had the right sign. Within one oxidation state, the 46 changes were off by 18% of their measured mean size, and 100% of the 35 of 0.2 V or more had the right sign. The check of ωB97M-V, whose marks were 0.3 V, 50% and 85%, was missed."], "members": [{"member": "q = −1", "note": "[SbF₄(OH)₂]⁻ + 2 H⁺ + 2 e⁻ ⇌ [SbF₄(H₂O)]⁻ + H₂O.", "ωB97M-V": 0.48, "PBE0-D3(BJ)": 0.51, "r²SCAN-D4": 0.35, "LC-ωPBE-D3(BJ)": 0.4, "CCSD(T)": 0.38}, {"member": "q = −2", "note": "[SbOF₄(OH)]²⁻ + 2 H⁺ + 2 e⁻ ⇌ [SbF₄(OH)]²⁻ + H₂O.", "ωB97M-V": 0.59, "PBE0-D3(BJ)": 0.62, "r²SCAN-D4": 0.46, "LC-ωPBE-D3(BJ)": 0.52, "CCSD(T)": 0.46}], "agreement": {"margin": 0.05, "all methods": {"on_each_member's_sign": {"agree": 2, "disagree": 0}, "on_each_pair's_order": {"agree": 1, "disagree": 0}}, "PBE0-D3(BJ) against ωB97M-V": {"on_each_member's_sign": {"agree": 2, "disagree": 0}, "on_each_pair's_order": {"agree": 1, "disagree": 0}, "mean_difference": 0.03, "mean_absolute_difference_as_percent_of_the_mean_size": 5.6, "mean_absolute_difference_in_changes_between_members_as_percent_of_their_mean_size": 0.0}, "r²SCAN-D4 against ωB97M-V": {"on_each_member's_sign": {"agree": 2, "disagree": 0}, "on_each_pair's_order": {"agree": 1, "disagree": 0}, "mean_difference": -0.13, "mean_absolute_difference_as_percent_of_the_mean_size": 24.3, "mean_absolute_difference_in_changes_between_members_as_percent_of_their_mean_size": 0.0}, "LC-ωPBE-D3(BJ) against ωB97M-V": {"on_each_member's_sign": {"agree": 2, "disagree": 0}, "on_each_pair's_order": {"agree": 1, "disagree": 0}, "mean_difference": -0.075, "mean_absolute_difference_as_percent_of_the_mean_size": 14.0, "mean_absolute_difference_in_changes_between_members_as_percent_of_their_mean_size": 9.1}, "CCSD(T) against ωB97M-V": {"on_each_member's_sign": {"agree": 2, "disagree": 0}, "on_each_pair's_order": {"agree": 1, "disagree": 0}, "mean_difference": -0.115, "mean_absolute_difference_as_percent_of_the_mean_size": 21.5, "mean_absolute_difference_in_changes_between_members_as_percent_of_their_mean_size": 27.3}}}]}